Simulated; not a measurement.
{"formula": "LaZn2Sb2", "space_group": "P-3m1", "property": "optical response and colour of a metal", "method": {"name": "r²SCAN+rVV10", "program": "dft", "known_error": "In our tests on 21 metals, its reflectance near 633 nm missed the measured one by 4 percentage points in the median, but by 19 to 28 in copper, TiN and AuAl₂, and in an earlier test by 38 in VN."}, "notes": ["The spectrum is that of independent particles, without local fields or spin–orbit coupling. The free electrons' damping isn't calculated, but taken as 0.1 eV. The transitions between bands are smeared by 0.1 eV, and their lifetimes, which would smooth peaks and dips, are left out.", "A reflectance is a flat surface's at normal incidence, and the colour is that of its mirror reflection in daylight. They and ε are means over polarisations. The film is free-standing and has that mean ε, and the sunlight is AM1.5G. The sphere is far smaller than the wavelength, and a value for a range is a mean over photon energy. The dip is the lowest clear local minimum from 390 to 750 nm, and its place is only rough.", "r²SCAN+rVV10 misplaces the f levels of La, so the transitions from or to them are unreliable.", "The lowest plasmon is taken as the first energy at which ε₁ rises through zero with an ε₂ under 2, or under 5 if that zero is sharp. The strongest peak of energy loss can lie far higher. Over 8 eV ε₁ often grazes zero, so the plasmon can be many eV wide, and another zero could have counted. Its energy hasn't been tested against measurement."], "values": {"unscreened_plasma_energy_of_free_electrons_eV": 3.72, "least_unscreened_plasma_energy_over_polarisations_eV": 1.24, "polarisation_of_plasmon_and_onset": "across c", "lowest_plasmon_eV": 13.86, "interband_onset_eV": null, "reflectance_percent": {"450 nm": 44, "550 nm": 46, "633 nm": 45, "650 nm": 46}, "permittivity_at_633_nm": {"ε1": 6.8, "ε2": 16}, "dip_in_reflectance": {"wavelength_nm": 400, "reflectance_percent": 43}, "interband_ε2": {"0.5 eV": 19, "0.75 eV": 24, "1 eV": 9.5, "1.25 eV": 11, "1.5 eV": 11, "2 eV": 15, "3 eV": 14, "5 eV": 8.8}, "colour_CIELAB": {"L*": 73, "a*": -2, "b*": 1, "C*": 2}, "sunlight_absorbed_by_an_opaque_piece_percent": 53, "daylight_through_a_10_nm_film_percent": 27, "width_of_hyperbolic_range_eV": 0.35, "absorption_of_a_small_sphere_in_water_um2_per_um3": {"400 to 700 nm": 13, "700 to 1350 nm": 6.5}, "mean_interband_ε2_from_800_to_2500_nm": 15}, "structure": {"cell": {"a": 4.62, "c": 7.043}, "sites": [["La", "1a", 0, 0, 0], ["Zn", "2d", "1/3", "2/3", 0.3378], ["Sb", "2d", "1/3", "2/3", 0.7241]], "relaxed_in": "r²SCAN+rVV10", "starting_structure": "a calculated one from the Alexandria database"}, "ground_state": {"method": "r²SCAN+rVV10", "program": "dft", "energy_above_hull_meV_per_atom": 93, "magnetic_order": "none"}, "notes_on_the_results": {"notes": ["The free electrons' plasma energy is 3.72 eV (4.5 across c and 1.2 along c). The plasmon is given for light polarised across c, where the crystal conducts best. That polarisation's ε₁ first rises through zero at 1.06 eV, but with an ε₂ of 10 that is too damped to count as a plasmon. The lowest zero that is sharp, or has little loss, is the plasmon at 13.86 eV.", "Up to 8 eV, the mean ε₂ of the transitions between bands has local peaks of 23 at 0.7 eV and 19 at 1.8 eV. For light polarised across c, the ε₂ of the transitions between bands is already over 1 at 0.3 eV, the lowest energy that is looked at, so no onset is given. A clear window, in which it stays under 1 just above the plasmon, is looked for only where the plasmon lies under 5 eV.", "At 633 nm, depending on the polarisation, it reflects 46% across c and 43% along c, a contrast of 4 points by the unrounded values.", "Between 0.5 and 5 eV, a small sphere of it in water absorbs with its most prominent peak at 1.00 eV, where its cross-section for each volume is 9.3 μm² per μm³ and ε is −3.2 + 10i for the polarisation that absorbs most. By 5 eV that cross-section has risen further, to 59. The sphere's plasmon needs ε₁ near −3.5 and a small ε₂.", "From 0.3 eV, the lowest energy that is looked at, to 0.65 eV the crystal is hyperbolic: ε₁ is negative for one polarisation and positive for another, and in both larger in size than ε₂. The loss matters least at 0.32 eV, where ε is −145 + 59i across c and 32 + 14i along c. Its upper end is set by the positive ε₁, and just beyond it ε is 33 + 33i along c."]}, "run_times": {"this_property": ["r²SCAN+rVV10 single point with independent-particle optics (5 atoms, 450 k-points, 82 bands, k·p interpolation between the k-points): 64 s on 4 vCPUs (Intel Xeon)."]}}